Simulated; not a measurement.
{"formula": "PdCrTe6", "space_group": "P-1", "property": "orbital make-up of the electronic states", "method": {"name": "r²SCAN+rVV10, with Löwdin's projections of the states", "program": "our DFT code", "known_error": "In our tests on 61 crystals, our DFT code and VASP agreed within 0.05 eV on a centre and 1 point on a share nine times in ten, but another choice of orbitals often changes a share by 10 to 60% of itself, and typically moves a centre by 0.1 eV, or by 0.3 for an early metal's d and 0.7 for a metal's p."}, "notes": ["Our DFT code projects the states on free atoms' orbitals, made orthogonal by Löwdin's method, and our own script averages over energy, so counts and shares are approximate.", "A shell's centre is the mean energy of the middle 80% of its filled states, over all its element's atoms, and its marks are the means around their 10% and 90% points. Its count includes its share of the bonds, so a formally empty shell has one too.", "Energies are from the Fermi level, and states are counted down to −12 eV, or −17 for Cr 3d, Te 5s and Te 5p. A shell may have gaps between its marks, so its centre is a mean and needn't be a level. Weight in a distant band can pull a mark far out, and the centre too.", "Densities of states are of both spins, and are converged to about 5%, except beside narrow peaks and in dips. Those at the Fermi level are averaged over about 0.1 eV, so beside a steep edge they take in its tail.", "The rest of the states lies in shells that aren't named, such as most elements' outer s, or in no orbital, as between the atoms. Most metals' empty p shells aren't projected on, so their neighbours' counts and shares take in part of that weight.", "These states are calculated without spin–orbit coupling, which would split Te 5p.", "The remaining notes are on the crystal's structure and ground state.", "r²SCAN+rVV10 can give a metal moments that are too large, or that the real one lacks, and can choose the wrong order."], "values": {"filled_shells": {"Pd 4d": {"electrons_per_atom": 9.1, "centre_eV": -3.76, "lower_mark_eV": -5.2, "upper_mark_eV": -2.2}, "Cr 3d": {"electrons_per_atom": 5.0, "centre_eV": -2.31, "lower_mark_eV": -4.7, "upper_mark_eV": -0.9}, "Te 5s": {"electrons_per_atom": 1.9, "centre_eV": -11.55, "lower_mark_eV": -13.1, "upper_mark_eV": -7.5}, "Te 5p": {"electrons_per_atom": 4.1, "centre_eV": -3.24, "lower_mark_eV": -5.8, "upper_mark_eV": -0.9}}, "states_at_the_fermi_level_per_eV_per_atom": 0.39, "mean_states_per_eV_per_atom_in_ranges_from_the_fermi_level": {"−1.5 to 0 eV": 0.59, "−0.3 to 0 eV": 0.38, "0 to 0.3 eV": 0.49, "0 to 1.5 eV": 0.63}, "shares_at_the_fermi_level_percent": {"Te 5p": 68, "Cr 3d": 14, "Pd 4d": 11, "Te 5s": 4, "the rest": 3}, "states_at_the_fermi_level_per_eV_per_atom_of_its_element": {"Pd 4d": 0.33, "Cr 3d": 0.44, "Te 5s": 0.02, "Te 5p": 0.35}}, "structure": {"cell": {"a": 6.665, "b": 6.517, "c": 6.647, "alpha": 86.51, "beta": 60.38, "gamma": 61.88}, "sites": [["Pd", "1a", 0, 0, 0], ["Cr", "1g", 0, 0.5, 0.5], ["Te", "2i", 0.1408, 0.308, 0.0736], ["Te", "2i", 0.1795, 0.7844, 0.289], ["Te", "2i", 0.5034, 0.2068, 0.4126]], "relaxed_in": "r²SCAN+rVV10", "starting_structure": "a calculated one from the Alexandria database"}, "ground_state": {"method": "r²SCAN+rVV10", "program": "our DFT code", "energy_above_hull_meV_per_atom": 108, "magnetic_order": "antiferromagnetic"}, "notes_on_the_results": {"notes": ["Within 1.5 eV of the Fermi level the density of states, per eV and atom and averaged over about 0.1 eV, is highest (0.85) at the lower end of that range. Within 1.5 eV of the Fermi level it is lowest (0.37) at −0.10 eV."]}, "run_times": {"this_property": ["Our DFT code, r²SCAN+rVV10 single point with density of states (16 atoms, 144 k-points, 700-point k-mesh for the density of states, spin-polarised): 2.9 min on 16 vCPUs (AMD EPYC)."]}}